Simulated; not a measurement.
{"formula": "Cs3Ce3ThSe8", "space_group": "R-3m", "property": "band gap", "method": {"name": "HSE06, without phonons or spin–orbit coupling", "program": "dft", "known_error": "We have no test on such magnets, and in our tests on 44 magnetic insulators of 3d metals HSE06 missed the measured gap by 0.7 eV on average."}, "notes": ["Spin–orbit coupling, which is left out, splits a partly filled f shell, and may change this gap markedly.", "The remaining notes are on the crystal's structure and ground state.", "r²SCAN leaves the 4f electron of trivalent Ce at the Fermi level, which can make an insulator a metal. A partly filled 4f shell has several states in r²SCAN, and a calculation can end in one that is up to 0.1 eV per atom above the lowest.", "r²SCAN+rVV10 can choose the wrong magnetic order, or give one to a crystal that really has none."], "caution": "The crystal's structure or ground state is in some doubt; see the notes after the results.", "values": {"band_gap_eV": 2.94, "gap_type": "direct", "valence_top_at": "Γ", "conduction_bottom_at": "Γ", "least_direct_gap_eV": 2.94, "band_gap_with_spin_orbit_eV": null}, "structure": {"cell": {"a": 8.729, "c": 25.248}, "sites": [["Cs", "9d", 0.5, 0, 0.5], ["Ce", "9e", 0.5, 0, 0], ["Th", "3a", 0, 0, 0], ["Se", "6c", 0, 0, 0.2702], ["Se", "18h", 0.163, 0.837, 0.0624]], "relaxed_in": "r²SCAN+rVV10", "starting_structure": "a calculated one from the Alexandria database"}, "ground_state": {"method": "r²SCAN+rVV10", "program": "dft", "energy_above_hull_meV_per_atom": 11, "band_gap_eV": 0.92, "band_gap_with_spin_orbit_eV": 0.87, "magnetic_order": "ferrimagnetic", "kind_of_order_is_decided_in_this_method": false}, "notes_on_the_results": {"notes": ["Both edges belong to the majority spin.", "HSE06 with spin–orbit coupling isn't set up here for magnets. The change that the coupling makes in r²SCAN+rVV10 would leave a gap of 2.90 eV, but what it does to this partly filled shell there needn't hold in HSE06.", "The remaining notes are on the crystal's structure and ground state.", "The magnetic order is undecided, since the lowest states are too close to rank with confidence."]}, "run_times": {"this_property": ["HSE06 single point with band energies (15 atoms, 16 k-points, bands at 3 k-points, spin-polarised): 14 min on 16 vCPUs (Intel Xeon)."]}}